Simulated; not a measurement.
{"formula": "FeCo2", "space_group": "P4/mmm", "property": "plasma frequency and Fermi velocity", "method": {"name": "r²SCAN", "program": "The DFT code and BoltzTraP2 26.3.1", "known_error": "In our tests on 28 metals, its plasma frequencies missed the measured ones by 13% in the median and were mostly too high, most of all in the magnets Fe and FeSn, at 1.7 and 2.6 times the measured."}, "notes": ["BoltzTraP2 interpolated the bands from 270 irreducible k-points. The sums over the Fermi surface are at 300 K, without spin–orbit coupling. The plasma frequency is Drude's, unscreened. All electrons are taken to have one mean free path λ, which isn't calculated. Correlations that make electrons heavier are left out.", "These are the figures of the magnetic order that is given, and can change much with that order.", "The remaining notes are on the crystal's structure and ground state.", "r²SCAN puts the magnetic metals Cr, Fe and Co too low in energy beside many of their compounds, so one that has been made can seem unstable, most of all where that element is among its competing phases.", "r²SCAN can give a metal moments that are too large, or that the real one lacks, and can choose the wrong order."], "values": {"plasma_frequency_eV": 6.9, "rms_fermi_velocity_1e5_m_per_s": 5.31, "resistivity_times_mean_free_path_1e-16_ohm_m2": 7.75, "lowest_plasma_frequency_eV": 6.81, "highest_plasma_frequency_eV": 7.07, "resistivity_times_mean_free_path_along_best_axis_1e-16_ohm_m2": 7.37, "resistivity_times_mean_free_path_along_worst_axis_1e-16_ohm_m2": 8.64, "spin_polarisation_of_current_percent": 70}, "structure": {"cell": {"a": 2.822, "c": 8.485}, "sites": [["Fe", "2g", 0, 0, 0.332], ["Co", "1a", 0, 0, 0], ["Co", "1d", 0.5, 0.5, 0.5], ["Co", "2h", 0.5, 0.5, 0.1662]], "relaxed_in": "r²SCAN", "starting_structure": "a calculated one from the Alexandria database"}, "ground_state": {"method": "r²SCAN", "program": "dft", "energy_above_hull_meV_per_atom": 11, "magnetic_order": "ferromagnetic"}, "notes_on_the_results": {"notes": ["The plasma frequency is 6.81 eV in the ab plane and 7.07 along c, with a root mean square of 6.90.", "The resistivity times λ is 7.37 × 10⁻¹⁶ Ω m² in the ab plane and 8.64 along c, with a harmonic mean of 7.75.", "The mean plasma frequency is 6.36 eV for the majority spin and 2.68 eV for the minority spin, which add in squares. In these sums the two spins have 0.13 and 0.60 states per eV and atom, with root-mean-square velocities of 11.5 and 2.28 × 10⁵ m/s. With one relaxation time, the current's spin polarisation is 70%, in favour of the majority spin."]}, "run_times": {"this_property": ["r²SCAN single point with band energies (6 atoms, 1,296 k-points, bands at 115 k-points, spin-polarised): 29 s on 4 vCPUs (AMD EPYC).", "r²SCAN single point with band energies, 2 runs (6 atoms, 1,296 k-points, spin-polarised): 16 s (bands at 270 k-points) and 23 s (bands at 320 k-points) on 16 vCPUs (AMD EPYC).", "BoltzTraP2, band interpolation and Boltzmann transport, 2 runs (6 atoms, 13 bands): 26 s (115 irreducible k-points) and 29 s (270 irreducible k-points) on 4 vCPUs (AMD EPYC).", "Together these used 16 vCPU-minutes."]}}